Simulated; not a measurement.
{"formula": "Eu2NbVO6", "space_group": "P2_1/c", "property": "Bader charges", "method": {"name": "r²SCAN+U (U = 1 eV on V), with Bader's analysis of the density", "program": "our DFT code", "known_error": "In our tests on over 100 crystals, our DFT code's and VASP's mean charges of an element differed by 0.01 e in the median, and by about 0.3 e at most, in perchlorates, where our DFT code's match a calculation with all the electrons."}, "notes": ["A Bader charge is not an oxidation state: in a salt it's usually smaller, and in an alloy it also counts how the atoms share the space.", "Our own script averages the atoms' charges, and gives any maximum of the density on a bond between two like atoms of a non-metal or metalloid to those atoms.", "The remaining notes are on the crystal's structure and ground state.", "r²SCAN can make the volume of a compound of divalent Eu 5% too small.", "r²SCAN puts europium's filled 4f states too high, so the real gap may be much wider than r²SCAN's.", "r²SCAN+U can choose the wrong magnetic order, or give one to a crystal that really has none."], "caution": "The crystal's structure or ground state is in some doubt; see the notes after the results.", "structure": {"cell": {"a": 5.559, "b": 5.65, "c": 9.636, "beta": 125.02}, "sites": [["Eu", "4e", 0.263, 0.0445, 0.7527], ["Nb", "2a", 0, 0, 0], ["V", "2d", 0.5, 0, 0.5], ["O", "4e", 0.1713, 0.0176, 0.2468], ["O", "4e", 0.2501, 0.7177, 0.0412], ["O", "4e", 0.323, 0.2094, 0.039]], "relaxed_in": "r²SCAN+U (U = 1 eV on V)", "starting_structure": "a guess, made by putting other elements into another crystal's structure, and relaxing or resizing it with learned potentials"}, "values": {"mean_charges_e": {"Eu": 1.77, "Nb": 2.75, "V": 1.8, "O": -1.35}, "mean_basin_volumes_Å3": {"Eu": 16.2, "Nb": 8.9, "V": 8.3, "O": 12.4}}, "ground_state": {"method": "r²SCAN+U", "program": "our DFT code", "energy_above_hull_meV_per_atom": 0, "magnetic_order": "antiferromagnetic"}, "notes_on_the_results": {"notes": ["The remaining notes are on the crystal's structure and ground state.", "The lowest calculated mixture of competing phases rests on the fitted energy of V, with which that metal's compounds are usually off by 0.1 eV for each of its atoms, and seldom by over 0.3. Alloys and other metal-rich compounds of V are left out in r²SCAN+U, and one of them might lower the mixture."]}, "run_times": {"this_property": ["Our DFT code, r²SCAN+U single point with Bader charges (20 atoms, 400 k-points, spin-polarised): 6.3 min on 16 vCPUs (Intel Xeon)."]}}